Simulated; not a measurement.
{"formula": "Pt3In2Sb", "space_group": "Cmcm", "property": "relaxed structure and formation energy", "method": {"name": "r²SCAN", "program": "our DFT code", "known_error": "On alloys and other crystals with few anions or none in our tests, it missed measured formation enthalpies by 0.05 eV per atom and volumes by 1.5% on average. Its competing phases and elements may have used any of our builds. Put on one zero, their energies agreed within 0.13 meV per atom in nine of ten, but about one magnetic run in fifty ended in another state."}, "notes": ["A learned potential took the relaxation's first steps, and DFT finished it. No distortion of lower symmetry was looked for, except any that an order of spins or orbitals brings, so the crystal may be unstable against one.", "The values with spin–orbit coupling rest on a further run, with no atom moved. All the others leave it out. In our tests on six compounds, our DFT code and VASP differed by 0.01 eV per atom on average in the coupling's effect on the formation energy.", "The hull is built from a list of measured and predicted phases of these elements, in the same method. Most of those were relaxed by a learned potential and then loosely by DFT, which in a few left the potential's cell as it was.", "In our tests the cohesive energies of 22 transition metals missed by 0.4 eV per atom on average, and a compound carries its elements' errors in proportion.", "The states at the Fermi level are averaged over about 0.1 eV.", "A label such as Pt1 counts that element's sites, in the structure's order.", "The formation energy is relative to fcc Pt, tetragonal In and rhombohedral Sb.", "Our list of phases has no other structure of this formula, so none was compared."], "values": {"formation_energy_eV_per_atom": -0.606, "energy_above_hull_meV_per_atom": 0, "cohesive_energy_eV_per_atom": 4.67, "band_gap_eV": 0.0, "states_at_fermi_level_per_eV_per_atom": 0.37, "unenhanced_sommerfeld_coefficient_mJ_per_K2_per_mol_of_atoms": 0.88, "density_g_per_cm3": 12.74, "volume_Å3_per_atom": 20.35, "magnetic_order": "none", "formation_energy_with_spin_orbit_eV_per_atom": -0.57, "band_gap_with_spin_orbit_eV": 0.0, "states_at_fermi_level_with_spin_orbit_per_eV_per_atom": 0.39, "dimensions_of_bonding": 3, "is_polar": false, "nearest_neighbours_Å": {"Pt–Sb": 2.69, "Pt–In": 2.76}, "neighbours": {"Pt1": "2 Sb at 2.69 Å, 2 Pt at 2.76 Å and 4 In at 2.80 Å", "Pt2": "2 Sb at 2.72 Å, 2 Pt at 2.76 Å and 4 In (2 at 2.76 and 2 at 2.78 Å)", "In": "6 Pt (2 at 2.76, 2 at 2.78 and 2 at 2.80 Å)", "Sb": "6 Pt (2 at 2.69 and 4 at 2.72 Å)"}, "shortest_distances_of_other_pairs_Å": {"In–In": 3.59, "In–Sb": 3.67, "Sb–Sb": 3.74}, "lowest_mixture_of_other_formulas": [{"formula": "Pt2InSb", "space_group": "P-6m2", "share_of_atoms": 0.667, "formation_energy_eV_per_atom": -0.572, "structure_is_from": "OQMD"}, {"formula": "PtIn", "space_group": "P6_3/mmc", "share_of_atoms": 0.333, "formation_energy_eV_per_atom": -0.626, "structure_is_from": "OQMD"}], "energy_above_that_mixture_meV_per_atom": -17}, "structure": {"cell": {"a": 12.4, "b": 7.145, "c": 5.513}, "sites": [["Pt", "4a", 0, 0, 0], ["Pt", "8e", 0.3405, 0, 0], ["In", "8g", 0.1721, 0.1632, 0.25], ["Sb", "4c", 0, 0.6773, 0.25]], "relaxed_in": "r²SCAN", "before_relaxation": {"source": "a calculated one from the Alexandria database", "space_group": "Cmcm", "cell": {"a": 12.463, "b": 7.249, "c": 5.55}, "sites": [["Pt", "4a", 0, 0, 0], ["Pt", "8e", 0.3409, 0, 0], ["In", "8g", 0.1721, 0.1648, 0.25], ["Sb", "4c", 0, 0.6785, 0.25]]}}, "notes_on_the_results": {"notes": ["The relaxed crystal is itself among the listed phases, one from Alexandria.", "No lower state came from starting with parallel spins."]}, "run_times": {"relaxation_and_ground_state": ["The learned potential PET-MAD, first guess at the structure, which DFT may not use (12 atoms): 13 s on 4 vCPUs (Intel Xeon).", "Our DFT code, r²SCAN single point, 3 runs (12 atoms): from 13 s (175 k-points, light settings) to 30 s (360 k-points) on 4 vCPUs (AMD EPYC), summing to 61 s.", "Our DFT code, r²SCAN single point, 2 runs (12 atoms, 175 k-points, spin-polarised, light settings): 9 to 11 s each on 16 vCPUs (AMD EPYC).", "Our DFT code, r²SCAN relaxation (12 atoms, 160 k-points, 5 steps): 12 s on 16 vCPUs (AMD EPYC).", "Our DFT code, r²SCAN single point with band energies (12 atoms, 192 k-points, bands at 166 k-points): 18 s on 16 vCPUs (AMD EPYC).", "Our DFT code, r²SCAN single point with density of states (12 atoms, 90 k-points, 720-point k-mesh for the density of states): 15 s on 16 vCPUs (AMD EPYC).", "Our DFT code, r²SCAN+SOC single point with density of states (12 atoms, 90 k-points, 720-point k-mesh for the density of states): 42 s on 16 vCPUs (AMD EPYC).", "Together these used 33 vCPU-minutes."]}}